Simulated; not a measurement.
{"formula": "KNaN", "space_group": "C2/m", "property": "electric field gradients and quadrupole couplings", "method": {"name": "r²SCAN+rVV10", "program": "dft", "known_error": "In our tests on 74 crystals, none a known magnet or with a U, 83 quadrupole couplings lay typically 10% from the measured ones, but small ones can be far off, and in four salts with nearly degenerate d orbitals Fe's Mössbauer splittings were mostly 1.6 to 3 times too large."}, "notes": ["The gradients are for atoms at rest. Vzz is the tensor's principal value of largest size. A coupling is the size of eQVzz/h, for the isotope's tabulated quadrupole moment Q (Stone, IAEA, INDC(NDS)-0833, 2021).", "The gradients are those of the magnetic state, whose order, uneven filling of the orbitals or slight distortion can give a site a gradient or an asymmetry that the structure's symmetry forbids. Where it makes a site's atoms differ, the largest is given. An NQR line leaves out the hyperfine field of that order, which would split it.", "The remaining notes are on the crystal's structure and ground state.", "r²SCAN+rVV10 can give a metal moments that are too large, or that the real one lacks, and can choose the wrong order."], "caution": "Some of these results are doubtful; see the notes after them.", "values": {"sites": {"K": {"Vzz_1e21_V_per_m2": 1.25, "asymmetry": 0.35, "isotope": "39K", "quadrupole_coupling_size_MHz": 1.82, "highest_NQR_line_MHz": 0.927}, "Na": {"Vzz_1e21_V_per_m2": 0.23, "asymmetry": 0.6, "Vzz_axis": "at 90° to its shortest bond (to Na)", "isotope": "23Na", "quadrupole_coupling_size_MHz": 0.583, "highest_NQR_line_MHz": 0.308}, "N": {"Vzz_1e21_V_per_m2": 3.73, "asymmetry": 0.52, "isotope": "14N", "quadrupole_coupling_size_MHz": 1.84, "highest_NQR_line_MHz": 1.62}}}, "structure": {"cell": {"a": 25.909, "b": 3.514, "c": 3.878, "beta": 95.44}, "sites": [["K", "4i", 0.0639, 0, 0.1379], ["Na", "4i", 0.3019, 0, 0.2829], ["N", "4i", 0.4836, 0, 0.3792]], "relaxed_in": "r²SCAN+rVV10", "starting_structure": "a calculated one from the Alexandria database"}, "ground_state": {"method": "r²SCAN+rVV10", "program": "dft", "energy_above_hull_meV_per_atom": 33, "magnetic_order": "antiferromagnetic"}, "notes_on_the_results": {"notes": ["At Na, a coarser mesh of k-points changes the gradient by 14%.", "At K and N, a coarser mesh of k-points may change the gradient by up to a quarter, or by 0.04 × 10²¹ V/m² where it is small."]}, "run_times": {"this_property": ["r²SCAN+rVV10 single point with electric field gradients, 2 runs (12 atoms, spin-polarised): 48 s (315 k-points) and 1.7 min (560 k-points) on 16 vCPUs (Intel Xeon)."]}}